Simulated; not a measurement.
{"formula": "KYO2", "space_group": "R-3m", "property": "surface energy and band edges", "of": {"face": "(0 0 0 1)", "termination": "half a plane of K, with O at 1.94 Å beneath it as cut"}, "method": {"name": "r²SCAN on a slab, with HSE06 for the band edges that are marked so", "program": "dft", "known_error": "In our tests on ten faces, ionisation energies were on average 0.4 eV off in HSE06 and 0.8 in r²SCAN, and up to 1.1 and 1.7 too low (MgO), and seven faces' affinities 0.3 and 0.4 eV off on average, and up to 0.9 and 1.2; the surface energy is untested."}, "notes": ["The cut leaves half of one plane on each side, and a face that ends in a whole plane can have very different values.", "The cut breaks 29.0 K–O (2.79 Å) bonds per nm², for the two new faces together.", "The slab is bare and stoichiometric. A learned potential (PET-OMat) chose its cut and starting positions, from which r²SCAN relaxed it, with its middle held. A reconstruction may have been missed.", "The remaining notes are on the crystal's structure and ground state.", "The gap in r²SCAN is typically 20 to 30% too narrow, by our tests."], "caution": "Some of these results are doubtful; see the notes after them.", "values": {"surface_energy_J_per_m2": 0.78, "ionisation_energy_eV": 1.58, "electron_affinity_eV": -2.97, "ionisation_energy_hse06_eV": 2.2, "electron_affinity_hse06_eV": -3.42, "tensile_surface_stress_averaged_over_directions_N_per_m": -0.1, "outer_atoms_move_out_from_slab_middle_A": {"K": -0.3}}, "structure": {"cell": {"a": 3.456, "c": 18.581}, "sites": [["K", "3a", 0, 0, 0], ["Y", "3b", 0, 0, 0.5], ["O", "6c", 0, 0, 0.2288]], "relaxed_in": "r²SCAN", "starting_structure": "a calculated one from the Materials Project", "slab": {"atoms": 32, "thickness_A": 24.8, "surface_cell": {"a": 3.46, "b": 5.99, "gamma": 90.0}}}, "ground_state": {"method": "r²SCAN", "program": "dft", "energy_above_hull_meV_per_atom": 0, "magnetic_order": "none"}, "notes_on_the_results": {"notes": ["The ionisation energy lies outside the usual range, so it may be wrong.", "The slab's lowest empty level lies 3.2 eV below the crystal's conduction band. It isn't counted as a state of the face, since it is bound by under 0.7 eV, if at all, and so probably spreads into the vacuum."]}, "run_times": {"this_property": ["The learned potential PET-OMat, first guess at the structure, which DFT may not use (4 atoms): 8 s on 4 vCPUs (Intel Xeon).", "The learned potential PET-OMat, screening and relaxations of candidate slabs, 3 runs (at most 128 atoms): from 25 s (1 face) to 2.3 min (13 faces) on 16 vCPUs (AMD EPYC), summing to 3.5 min.", "r²SCAN relaxation in a fixed cell, 2 runs (24 atoms, 15 k-points, cell with vacuum, 5 steps): 37 to 39 s each on 4 vCPUs (Intel Xeon Platinum 8488C).", "r²SCAN single point, 4 runs: from 3 s (4 atoms, 180 k-points) to 29 s (24 atoms, 24 k-points, cell with vacuum) on 4 vCPUs, summing to 66 s.", "r²SCAN relaxation in a fixed cell, 4 runs (cell with vacuum): from 9 s (32 atoms, 15 k-points, 2 steps) to 24 s (56 atoms, 9 k-points, 4 steps) on 16 vCPUs (AMD EPYC), summing to 69 s.", "r²SCAN single point, 4 runs (cell with vacuum): from 10 s (32 atoms, 18 k-points) to 25 s (56 atoms, 12 k-points) on 16 vCPUs (AMD EPYC), summing to 71 s.", "r²SCAN single point, 4 runs: from 9 s (8 atoms, 108 k-points) to 30 s (40 atoms, 4 k-points, cell with vacuum) on 4 vCPUs (AMD EPYC), summing to 77 s.", "r²SCAN single point with band energies, 3 runs (cell with vacuum): from 22 s (32 atoms, 18 k-points, bands at 28 k-points) to 54 s (56 atoms, 12 k-points, bands at 20 k-points) on 16 vCPUs (AMD EPYC), summing to 1.7 min.", "r²SCAN single point with band energies, 2 runs (4 atoms, bands at 1 k-point): 4 s (100 k-points) and 5 s (108 k-points) on 4 vCPUs (AMD EPYC).", "HSE06 single point with band energies (4 atoms, 100 k-points, bands at 1 k-point): 6 s on 16 vCPUs (AMD EPYC).", "HSE06 single point, 3 runs (cell with vacuum): from 22 s (24 atoms, 12 k-points) to 34 s (40 atoms, 4 k-points) on 16 vCPUs (AMD EPYC), summing to 83 s.", "Together these used 2.7 vCPU-hours.", "These runs were for 3 cuts of its faces together."]}}